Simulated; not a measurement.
{"formula": "Ge4Se3S", "space_group": "Pmn2_1", "property": "electric field gradients and quadrupole couplings", "method": {"name": "r²SCAN", "program": "dft", "known_error": "In our tests on 74 crystals, 83 quadrupole couplings of various elements lay typically 10% from the measured ones, and within 25% four times in five, though small ones can be far off."}, "notes": ["The gradients are for atoms at rest. Vzz is the tensor's principal value of largest size. A coupling is the size of eQVzz/h, for the isotope's tabulated quadrupole moment Q (Stone, IAEA, INDC(NDS)-0833, 2021). A site's number counts its element's sites in the structure's order."], "caution": "Some of these results are doubtful; see the notes after them.", "values": {"sites": {"Ge1": {"Vzz_1e21_V_per_m2": -4.59, "asymmetry": 0.55, "isotope": "73Ge", "quadrupole_coupling_size_MHz": 21.8, "highest_NQR_line_MHz": 3.54}, "Ge2": {"Vzz_1e21_V_per_m2": -4.36, "asymmetry": 0.78, "isotope": "73Ge", "quadrupole_coupling_size_MHz": 20.6, "highest_NQR_line_MHz": 3.26}, "Ge3": {"Vzz_1e21_V_per_m2": 4.85, "asymmetry": 0.8, "isotope": "73Ge", "quadrupole_coupling_size_MHz": 23.0, "highest_NQR_line_MHz": 3.63}, "Se1": {"Vzz_1e21_V_per_m2": 3.07, "asymmetry": 0.21}, "Se2": {"Vzz_1e21_V_per_m2": 3.49, "asymmetry": 0.63}, "S": {"Vzz_1e21_V_per_m2": 2.66, "asymmetry": 0.32, "Vzz_axis": "at 49° to its shortest bond (to Ge)", "isotope": "33S", "quadrupole_coupling_size_MHz": 4.46, "highest_NQR_line_MHz": 2.27}}}, "structure": {"cell": {"a": 11.241, "b": 5.733, "c": 5.728}, "sites": [["Ge", "2a", 0, 0.2074, 0], ["Ge", "2a", 0, 0.7789, 0.4755], ["Ge", "4b", 0.2488, 0.7232, 0.9951], ["Se", "2a", 0, 0.2253, 0.5438], ["Se", "4b", 0.2499, 0.2703, 0.0458], ["S", "2a", 0, 0.7881, 0.0502]], "relaxed_in": "r²SCAN", "starting_structure": "a calculated one from the Alexandria database"}, "ground_state": {"method": "r²SCAN", "program": "dft", "energy_above_hull_meV_per_atom": 94, "magnetic_order": "none"}, "notes_on_the_results": {"notes": ["By Löwdin's projections, S's p orbital along the axis of Vzz holds 1.42 electrons, and the two across it 1.52 each on average. These counts move charge from anions to cations, so they compare only between sites with like neighbours, and to about 0.03 electron. In our tests an imbalance of under 0.2 electron followed the gradient poorly.", "Where the asymmetry is near 1, Vzz's sign and axis say little.", "The remaining notes are on the crystal's structure and ground state.", "At its size, the gap in r²SCAN is typically 20 to 40% too narrow, by our tests, and can be under half the real one."]}, "run_times": {"this_property": ["r²SCAN single point with electric field gradients (16 atoms, 100 k-points): 36 s on 4 vCPUs (AMD EPYC).", "r²SCAN single point (16 atoms, 100 k-points): 55 s on 4 vCPUs (AMD EPYC).", "Together these used 6.1 vCPU-minutes."]}}